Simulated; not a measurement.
{"formula": "CoNbO4", "space_group": "C2/m", "property": "point defect", "of": {"defect": "W on Nb's site"}, "method": {"name": "HSE06 supercell at one k-point, with the atoms held where r²SCAN left them after a search in PBEsol, and corrected for its size", "program": "VASP 6.6.1, with our DFT code for the band gap and the permittivities, and pydefect 0.10.1 for the correction"}, "notes": ["Charges from +1 to −1 were calculated, in a supercell of 96 atoms whose images lie 10.0 Å apart. There, at one mean-value k-point, away from Γ, VASP relaxed ten defect structures with PBEsol, and then, with r²SCAN, the best at each charge that the defect held. A relaxation stops, often at its first step in the second functional, once it is predicted to gain under 4 meV more in the first or 8 meV in the second, and that gain is counted. One that runs out of steps may have up to 50 meV left. The size correction (after Kumagai and Oba) uses a static permittivity of 8.9 to 18.2 by axis.", "Only the nearest neighbours are listed, so longer bonds may be left out. The host's Co may turn high-spin beside a defect, which wasn't sought, so lower states may have been missed.", "HSE06 may make the gap of a non-magnetic compound of Co far too wide, as it does pyrite's by over 1 eV, so levels may lie nearer one edge or both than is given.", "Spin–orbit coupling is left out, though it is strong in the 5d shell of W, so any level or spin that involves that shell is less sure.", "The remaining notes are on the crystal's structure and ground state.", "The gap in r²SCAN is typically 20 to 30% too narrow, by our tests."], "caution": "Some of these results are doubtful; see the notes after them.", "values": {"host_band_gap_eV": 3.37, "stable_charges": null, "transition_levels": [{"charges": "+1/0", "above_valence_band_eV": null, "below_conduction_band_eV": null}]}, "structure": {"cell": {"a": 12.076, "b": 3.794, "c": 6.447, "beta": 107.84}, "sites": [["Co", "4i", 0.2047, 0, 0.3278], ["Nb", "4i", 0.1048, 0, 0.7371], ["O", "4i", 0.0571, 0, 0.3623], ["O", "4i", 0.1438, 0, 0.0272], ["O", "4i", 0.2635, 0, 0.6384], ["O", "4i", 0.3582, 0, 0.3021]], "relaxed_in": "r²SCAN", "starting_structure": "a measured one from the Crystallography Open Database"}, "ground_state": {"method": "r²SCAN", "program": "our DFT code", "energy_above_hull_meV_per_atom": 38, "magnetic_order": "none"}, "notes_on_the_results": {"notes": ["VASP then ran HSE06 on two of the defect's structures and on the perfect cell, with the atoms held. Those are the states that were stable in r²SCAN or might become so, with any other spin that lay lowest in PBEsol but that neither of the two could hold, and the hybrid hasn't tested any other charge. The valence-band top is the perfect cell's highest level, moved by r²SCAN's step from its k-point to the true top, and the gap of 3.4 eV is HSE06's by our DFT code.", "The study in r²SCAN has these doubts. At a charge of 0 no state was found that holds the electron tightly, but it may well trap itself on Co, so that charge's energy and levels aren't settled. The hybrid ran only on its structures, so a level beside a charge of 0 isn't settled here either.", "A carrier is widely spread in the hybrid. In so small a cell its exchange with itself and the size correction then make its level too deep, so that isn't settled.", "As the Fermi level rises through the gap, the defect's charge seems to go from +1 to 0. (+1/0) isn't settled, and came out 2.83 eV above the valence-band top and 0.53 eV below the conduction-band bottom. No negative state was found to be stable in the gap.", "Counting from the valence-band top, the study from r²SCAN's energies, in the same gap, has (+1/0) shallow, about 0.076 eV from the conduction-band bottom by a hydrogen-like model. Not all of that study's levels are settled.", "At a charge of +1, it has 5 O at 1.76 to 2.13 Å, where Nb had 5 O at 1.78 to 2.20 Å. At a charge of 0, with one unpaired electron and 65% of the atoms' spin on three Co, it has 5 O at 1.76 to 2.13 Å, where Nb had 5 O at 1.78 to 2.20 Å.", "At a charge of 0, HSE06 leaves a force of 0.9 eV/Å, net of any in the perfect cell, on an atom, so that state might gain up to some tenths of an eV by relaxing. At a charge of 0 a carrier has a wide orbital, which in so small a cell gains up to 0.12 eV too much by exchange with itself, so it may be bound that much less.", "Where W has a partly filled d or f shell, its levels are less sure, since its structures and spins come from semilocal functionals, and a hybrid too can misplace such a shell. At a charge of −1 the extra electrons spread widely from each of the search's usual starting structures that settled in PBEsol, whose conduction band lies too low. So four distorted starting structures were relaxed again at a k-point where that band lies 0.33 eV higher. None gave a settled structure with those electrons localised in the gap. A DX centre isn't ruled out.", "The remaining notes are on the crystal's structure and ground state.", "Learned potentials relaxed some other structures of this formula and put them higher, and DFT didn't calculate them, so one may still be lower."], "on_the_method": {"known_error": "Twenty donors' levels were 0.13 eV from measured ones on average, but the eight deeper than 0.1 eV were 0.3 off and the worst 1.2."}}, "run_times": {"this_property": ["Our DFT code, r²SCAN single point (12 atoms, 72 k-points): 6 s on 4 vCPUs (AMD EPYC).", "Our DFT code, HSE06 single point with band energies (12 atoms, 135 k-points, bands at 4 k-points): 2.2 min on 16 vCPUs (AMD EPYC).", "Our DFT code, r²SCAN single point with band energies (12 atoms, 128 k-points, bands at 4 k-points): 12 s on 4 vCPUs (AMD EPYC).", "Our DFT code, r²SCAN DFPT Γ-point phonons, permittivity and Born charges with their ground state (12 atoms, 160 k-points, further k-points of its own for the field's response): 1.7 min on 16 vCPUs (AMD EPYC).", "pydefect, finite-size charge corrections, 11 runs: 2 to 4 s each on 4 vCPUs, summing to 27 s.", "Its runs, timed or not, include those on the perfect crystal, and the semilocal search for the defect's structures."]}}